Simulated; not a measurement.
{"formula": "Ba3Zn2Sb4", "space_group": "C2/m", "property": "relaxed structure and formation energy", "method": {"name": "r²SCAN+rVV10", "program": "dft"}, "notes": ["A learned potential took the relaxation's first steps, and DFT finished it. No distortion of lower symmetry was looked for, except any that an order of spins or orbitals brings, so the crystal may be unstable against one.", "The values with spin–orbit coupling rest on a further run, with no atom moved and the spins started along c. All the others leave it out.", "The hull is built from a list of measured and predicted phases of these elements, in the same method. Most of those were relaxed by a learned potential and then loosely by DFT, which in a few left the potential's cell as it was.", "A label such as Ba1 counts that element's sites, in the structure's order.", "The formation energy is relative to bcc Ba, hcp Zn and rhombohedral Sb."], "caution": "Some of these results are doubtful; see the notes after them.", "values": {"formation_energy_eV_per_atom": -0.838, "energy_above_hull_meV_per_atom": 97, "cohesive_energy_eV_per_atom": 3.2, "band_gap_eV": 0.0, "states_at_fermi_level_per_eV_per_atom": 0.29, "unenhanced_sommerfeld_coefficient_mJ_per_K2_per_mol_of_atoms": 0.68, "density_g_per_cm3": 5.98, "volume_Å3_per_atom": 31.77, "magnetic_order": "antiferromagnetic", "kind_of_order_is_decided_in_this_method": true, "net_moment_μB_per_formula_unit": 0.0, "formation_energy_with_spin_orbit_eV_per_atom": -0.842, "band_gap_with_spin_orbit_eV": 0.0, "states_at_fermi_level_with_spin_orbit_per_eV_per_atom": 0.33, "dimensions_of_bonding": 3, "is_polar": false, "nearest_neighbours_Å": {"Zn–Sb": 2.74, "Ba–Sb": 3.45}, "neighbours": {"Ba1": "6 Sb (4 at 3.47 and 2 at 3.61 Å)", "Ba2": "8 Sb at 3.45 to 4.06 Å, 4 Zn (2 at 3.54, 1 at 3.87 and 1 at 4.11 Å) and 1 Ba at 3.79 Å", "Zn": "4 Sb (1 at 2.74, 2 at 2.75 and 1 at 2.82 Å), 6 Ba (2 at 3.54, 1 at 3.87 and 3 at 4.11 Å) and 2 Zn at 3.63 Å", "Sb1": "3 Zn (2 at 2.75 and 1 at 2.82 Å) and 5 Ba (1 at 3.61, 2 at 3.65 and 2 at 3.69 Å) [1 more Ba at 4.06 Å]", "Sb2": "1 Zn at 2.74 Å, 2 Sb at 3.30 Å and 5 Ba (2 at 3.45, 2 at 3.47 and 1 at 3.59 Å)"}, "lowest_mixture_of_other_formulas": [{"formula": "Ba2ZnSb2", "space_group": "Ibam", "share_of_atoms": 0.444, "formation_energy_eV_per_atom": -1.075, "structure_is_from": "the Materials Project"}, {"formula": "BaZn2Sb2", "space_group": "Pnma", "share_of_atoms": 0.333, "formation_energy_eV_per_atom": -0.667, "structure_is_from": "the Materials Project"}, {"formula": "Ba2Sb3", "space_group": "P2_1/c", "share_of_atoms": 0.222, "formation_energy_eV_per_atom": -1.057, "structure_is_from": "the Materials Project"}], "energy_above_that_mixture_meV_per_atom": 97}, "structure": {"cell": {"a": 13.456, "b": 4.691, "c": 9.933, "beta": 114.21}, "sites": [["Ba", "2a", 0, 0, 0], ["Ba", "4i", 0.3792, 0, 0.3139], ["Zn", "4i", 0.306, 0, 0.6519], ["Sb", "4i", 0.1082, 0, 0.3979], ["Sb", "4i", 0.2938, 0, 0.9209]], "relaxed_in": "r²SCAN+rVV10", "before_relaxation": {"source": "a calculated one from the Alexandria database", "space_group": "C2/m", "cell": {"a": 13.288, "b": 4.774, "c": 10.065, "beta": 112.12}, "sites": [["Ba", "2a", 0, 0, 0], ["Ba", "4i", 0.3792, 0, 0.3123], ["Zn", "4i", 0.3053, 0, 0.6487], ["Sb", "4i", 0.1058, 0, 0.3987], ["Sb", "4i", 0.2878, 0, 0.9184]]}}, "notes_on_the_results": {"notes": ["The states at the Fermi level are averaged over about 0.1 eV. Its bands overlap so little that this average may be what gives it most of them, so they and the Sommerfeld coefficient are only rough.", "Another structure of this formula, one built by analogy with a form of Ba₃Cd₂Sb₄, in space group C2/m too but with its atoms arranged differently, lies 87 meV per atom below the crystal. That structure has a formation energy of −0.925 eV per atom and 33.1 Å³ per atom, and is listed with 9 atoms in its primitive cell. On its own mesh of k-points, that structure's gap is zero in r²SCAN+rVV10.", "Only some starts reach its moments, and DFT often gives such a metal moments that the real one lacks, so this one's may not be real.", "It has no gap, as the valence and conduction bands overlap, by at least 0.14 eV.", "With spin–orbit coupling it has no gap, as the valence and conduction bands overlap by at least 0.17 eV. Without it there is none, as they overlap by at least 0.14 eV. The two overlaps come from different k-points, so a change in them needn't all be the coupling's."], "on_the_method": {"known_error": "On compounds with a large volume per atom in our tests, it missed measured formation enthalpies by 0.06 eV per atom and volumes by 1.7% on average. Its competing phases and elements may have used any of our builds. Put on one zero, their energies agreed within 0.13 meV per atom in nine of ten, but about one magnetic run in fifty ended in another state."}}, "run_times": {"relaxation_and_ground_state": ["The learned potential PET-MAD, first guess at the structure, which DFT may not use (9 atoms): 12 s on 4 vCPUs (AMD EPYC).", "r²SCAN+rVV10 single point, 4 runs (9 atoms): from 11 s (120 k-points, light settings) to 18 s (144 k-points, light settings) on 4 vCPUs, summing to 57 s.", "r²SCAN+rVV10 single point, 10 runs: from 9 s (18 atoms, 60 k-points, spin-polarised, light settings) to 59 s (18 atoms, 192 k-points, spin-polarised) on 16 vCPUs, summing to 3.8 min.", "r²SCAN+rVV10 relaxation, 2 runs (6 steps): 22 s (9 atoms, 144 k-points) and 44 s (18 atoms, 80 k-points, spin-polarised) on 16 vCPUs.", "r²SCAN+rVV10 single point with band energies, 3 runs (18 atoms, 192 k-points, spin-polarised): from 62 s (bands at 30 k-points) to 2.0 min (bands at 131 k-points) on 16 vCPUs (Intel Xeon), summing to 4.2 min.", "r²SCAN+rVV10 single point with density of states (18 atoms, 36 k-points, 288-point k-mesh for the density of states, spin-polarised): 50 s on 16 vCPUs (Intel Xeon).", "r²SCAN+rVV10+SOC single point with density of states (18 atoms, 36 k-points, 288-point k-mesh for the density of states): 1.9 min on 16 vCPUs (Intel Xeon).", "r²SCAN+rVV10+SOC single point with band energies (18 atoms, 36 k-points, bands at 13 k-points): 42 s on 16 vCPUs (AMD EPYC).", "Together these used 3.4 vCPU-hours."]}}